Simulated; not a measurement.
{"formula": "Ba5Al", "space_group": "P4/mmm", "property": "magnetic moments under pressure", "method": {"name": "r²SCAN, from cells of slightly less and more volume with the shape and atoms relaxed, at 0 K", "program": "dft", "known_error": "In our tests of r²SCAN on three strongly magnetic metals, the net moment's fall with pressure was within 12% of the measured one in two of them, but three times too small in YFe₂, and in 29 crystals whose d ln m/d ln V was 1 or more, another meta-GGA found no magnetic order in half, and typically differed by a factor of two in the rest."}, "caution": "The crystal's structure or ground state is in some doubt; see the notes after the results.", "structure": {"cell": {"a": 4.232, "c": 18.908}, "sites": [["Ba", "1a", 0, 0, 0], ["Ba", "2g", 0, 0, 0.3964], ["Ba", "2h", 0.5, 0.5, 0.195], ["Al", "1d", 0.5, 0.5, 0.5]], "relaxed_in": "r²SCAN", "starting_structure": "a calculated one from the Alexandria database"}, "values": {"log_moment_slope_with_log_volume": 0.03, "hydrostatic_bulk_modulus_GPa": 11.2}, "ground_state": {"method": "r²SCAN", "program": "dft", "energy_above_hull_meV_per_atom": 28, "magnetic_order": "antiferromagnetic"}, "notes_on_the_results": {"notes": ["With 2% less and more volume (steps of 0.02 in ln V), and the shape and atoms relaxed, in the same magnetic order, the pressure changes by +0.23 and −0.22 GPa, which is a bulk modulus of 11.2 GPa. Each 1% of volume changes a by 0.33% and c by 0.34%.", "The integral of the spin density's size, which is 0.47 μB per atom, changes by −0.10% when squeezed and by +0.03% when stretched, so d ln m/d ln V is 0.03.", "The remaining notes are on the crystal's structure and ground state.", "DFT often gives a metal weak moments that the real one lacks, so this one's may not be real."]}, "run_times": {"this_property": ["r²SCAN relaxation in a fixed cell, 5 runs (12 atoms, 144 k-points, spin-polarised): from 24 s (1 step) to 55 s (3 steps) on 16 vCPUs (AMD EPYC), summing to 2.9 min."]}}